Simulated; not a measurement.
{"formula": "Ra2TiTaO6", "space_group": "I4/mmm", "property": "magnetic ground state among collinear orders", "method": {"name": "r²SCAN+U (U = 1.4 eV on Ti)", "program": "dft", "known_error": "On oxides and halides with a U in our tests, it told rightly whether a magnet has a net moment or is an antiferromagnet in 158 of 184, missed measured ordered moments by 0.3 μB on average, and gave an order to 10 of 11 that really have none."}, "notes": ["The moments are spins alone, and a site's is that within a sphere whose radius is about 0.4 of its atom's shortest bond.", "The values with spin–orbit coupling rest on a further run, with no atom moved and the spins started along c. All the others leave it out.", "Nearly all the compounds of Ra from which the hull is built are copies of like elements' compounds, so a missing competing phase is likelier than usual.", "A U can give moments to a compound with one d electron that really has none, as it does the metal SrVO₃, and VO₂, whose ions really pair.", "With a U, an order of the d orbitals can distort a crystal far more than it really does."], "caution": "Some of these results are doubtful; see the notes after them.", "structure": {"cell": {"a": 5.913, "c": 8.103}, "sites": [["Ra", "4d", 0, 0.5, 0.25], ["Ti", "2a", 0, 0, 0], ["Ta", "2b", 0, 0, 0.5], ["O", "4e", 0, 0, 0.2485], ["O", "8h", 0.2605, 0.2605, 0]], "relaxed_in": "r²SCAN+U (U = 1.4 eV on Ti)", "starting_structure": "a guess, made by putting other elements into another crystal's structure, with its cell estimated from like compounds, by learned potentials and a fit to DFT's volumes"}, "values": {"magnetic_order": "antiferromagnetic", "kind_of_order_is_decided_in_this_method": true, "net_moment_μB_per_formula_unit": 0.0, "site_moments_μB": {"Ti": [0.69, -0.69]}, "with_spin_orbit": {"sizes_of_spin_moments_μB": {"Ti": 0.69}}, "without_it_on_the_same_k_points": {"sizes_of_spin_moments_μB": {"Ti": 0.69}}, "list_of_orders": [{"order": "the ground state's order (spins opposed in half of the Ti–Ti pairs at 5.82 Å and all at 5.91 Å)", "energy_meV_per_magnetic_atom": -17.6}, {"order": "spins opposed in half of the Ti–Ti pairs at 5.82 Å and half at 5.91 Å", "energy_meV_per_magnetic_atom": -9.9}, {"order": "parallel spins", "energy_meV_per_magnetic_atom": 0}, {"order": "spins opposed in all of the Ti–Ti pairs at 5.82 Å and none at 5.91 Å", "energy_meV_per_magnetic_atom": 0.1}]}, "ground_state": {"method": "r²SCAN+U", "program": "dft", "energy_above_hull_meV_per_atom": 0}, "notes_on_the_results": {"notes": ["By their coarse meshes of k-points, the list's energies can be several meV off.", "The crystal's relaxation began in space group Fm-3m with 10 atoms in the primitive cell, and didn't keep that symmetry.", "Spins are opposed in half of the Ti–Ti pairs at 5.82 Å and in all at 5.91 Å. The spins form alternating (1 −1 0) layers, 4.2 Å apart. In the usual cubic axes of the undistorted crystal, they are (100) layers.", "This is the lowest state found from five collinear starts. The list's distances and energies, per Ti, are from rougher runs with fewer k-points, on the structure relaxed from parallel spins. With the full k-points, and relaxed only where that promised a gain, this state lies 17.6 meV per Ti below parallel spins. Relaxing this order promised next to no gain, so its structure is the one to which the parallel start relaxed. The list leaves out the state without moments, which lies at +572.", "The electrons with a U may settle in several states, and this is the lowest that a search found in this cell. The orbitals with a U have less symmetry than the starting structure, and the atoms were free to follow. A run that starts from free atoms' orbitals, with high parallel spins, ends instead in a metal. That lies 18 meV per atom above the lowest state that a search of the orbitals finds, with both on a starting guess that a learned potential had relaxed and DFT hadn't."]}}